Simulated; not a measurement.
{"formula": "BaAuSn4", "space_group": "Cmcm", "property": "plasma frequency and Fermi velocity", "method": {"name": "r²SCAN", "program": "The DFT code and BoltzTraP2 26.3.1", "known_error": "In our tests on 28 metals, its plasma frequencies missed the measured ones by 13% in the median and were mostly too high, most of all in the magnets Fe and FeSn, at 1.7 and 2.6 times the measured."}, "notes": ["BoltzTraP2 interpolated the bands from 736 irreducible k-points. The sums over the Fermi surface are at 300 K, without spin–orbit coupling. The plasma frequency is Drude's, unscreened. All electrons are taken to have one mean free path λ, which isn't calculated. Correlations that make electrons heavier are left out.", "The remaining notes are on the crystal's structure and ground state.", "r²SCAN puts grey tin, the reference for Sn, about 0.1 eV per atom too far below white tin, the metal (against the real difference in Mehl et al., arXiv:2010.07168). So a metal's formation energy can be about 0.1 eV too high for each Sn atom, as our fit to measured intermetallics also finds, with a wide scatter. That changes its energy above the hull only where elemental Sn is a competing phase."], "caution": "The crystal's structure or ground state is in some doubt; see the notes after the results.", "structure": {"cell": {"a": 4.569, "b": 21.995, "c": 6.904}, "sites": [["Ba", "4c", 0, 0.392, 0.25], ["Au", "4c", 0, 0.6918, 0.25], ["Sn", "4a", 0, 0, 0], ["Sn", "4c", 0, 0.564, 0.25], ["Sn", "8f", 0, 0.1983, 0.0123]], "relaxed_in": "r²SCAN", "starting_structure": "a calculated one from the Alexandria database"}, "values": {"plasma_frequency_eV": 4.38, "rms_fermi_velocity_1e5_m_per_s": 6.78, "resistivity_times_mean_free_path_1e-16_ohm_m2": 18.8, "lowest_plasma_frequency_eV": 2.52, "highest_plasma_frequency_eV": 5.25, "resistivity_times_mean_free_path_along_best_axis_1e-16_ohm_m2": 13.6, "resistivity_times_mean_free_path_along_worst_axis_1e-16_ohm_m2": 48.0}, "ground_state": {"method": "r²SCAN", "program": "dft", "energy_above_hull_meV_per_atom": 128, "magnetic_order": "none"}, "notes_on_the_results": {"notes": ["The plasma frequency is 5.25 eV along a, 4.85 along c and 2.52 along b, with a root mean square of 4.38. On their own k-mesh, these sums have 0.46 states per eV and atom at the Fermi level.", "The resistivity times λ is 13.6 × 10⁻¹⁶ Ω m² along a, 15.4 along c and 48.0 along b, with a harmonic mean of 18.8.", "The remaining notes are on the crystal's structure and ground state.", "The crystal's relaxation moved far from the starting structure."]}, "run_times": {"this_property": ["r²SCAN single point with band energies, 7 runs (12 atoms, 162 k-points): from 24 s (bands at 51 k-points) to 60 s (bands at 736 k-points) on 16 vCPUs (Intel Xeon), summing to 4.6 min.", "BoltzTraP2, band interpolation and Boltzmann transport, 4 runs (12 atoms, 7 bands): from 4 s (51 irreducible k-points) to 8 s (275 irreducible k-points) on 4 vCPUs (AMD EPYC), summing to 26 s.", "Together these used 76 vCPU-minutes."]}}